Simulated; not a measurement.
{"formula": "La3Ni2Si3", "space_group": "Cmcm", "property": "Bader charges", "method": {"name": "r²SCAN, with Bader's analysis of the density", "program": "our DFT code", "known_error": "In our tests on over 100 crystals, our DFT code's and VASP's mean charges of an element differed by 0.01 e in the median, and by about 0.3 e at most, in perchlorates, where our DFT code's match a calculation with all the electrons."}, "notes": ["Sites are numbered by element in the order of the structure's list, and are given only where an element's atoms differ by 0.05 e or more.", "A Bader charge is not an oxidation state: in a salt it's usually smaller, and in an alloy it also counts how the atoms share the space.", "Our own script averages the atoms' charges, and gives any maximum of the density on a bond between two like atoms of a non-metal or metalloid to those atoms.", "Electrons between the atoms, as in an electride, count as an atom's unless the density has a maximum there."], "values": {"mean_charges_e": {"La": 1.45, "Ni": -0.69, "Si": -0.98}, "charges_of_unlike_sites_e": {"La1": 1.36, "La2": 1.49, "Si1": -1.26, "Si2": -0.85}, "mean_basin_volumes_Å3": {"La": 22.7, "Ni": 17.8, "Si": 23.8}}, "structure": {"cell": {"a": 4.139, "b": 11.009, "c": 15.388}, "sites": [["La", "4c", 0, 0.0639, 0.25], ["La", "8f", 0, 0.3525, 0.0936], ["Ni", "8f", 0, 0.3619, 0.6199], ["Si", "4c", 0, 0.7674, 0.25], ["Si", "8f", 0, 0.0787, 0.0539]], "relaxed_in": "r²SCAN", "starting_structure": "a calculated one from the Alexandria database"}, "ground_state": {"method": "r²SCAN", "program": "our DFT code", "energy_above_hull_meV_per_atom": 33, "magnetic_order": "none"}, "run_times": {"this_property": ["Our DFT code, r²SCAN single point with Bader charges (16 atoms, 288 k-points): 18 s on 16 vCPUs (AMD EPYC)."]}}